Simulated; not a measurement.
{"step": "Ni(tmeda)Cl* + AlH(CH3)2Cl* → Ni(tmeda)(CH3)Cl* + AlH(CH3)Cl*", "abbreviations": {"tmeda": "tetramethylethylenediamine, C6H16N2"}, "face": "NiAl(110)", "about": "Part of a network of reactions for the thermal atomic layer deposition of NiAl on itself. The slab was cut from the crystal at rev-vdW-DF2's lattice (a = 2.881 Å), and is 6.2 Å thick, with its lowest 50% of atoms held and Al and Ni outermost. In rev-vdW-DF2 it had the lowest surface energy of 8 endings of 5 low-index faces that aren't polar, each in its smallest cell, at chemical potentials midway between those of the film's equilibria with its two neighbouring solids. In rev-vdW-DF2's tests of this slab with Cl, CO and an adatom, a finer k-mesh than the energies' moved an energy of adsorption by up to 0.02 eV (1.2%), a wider cell (where the site was the same) by 0.01 eV (1.1%), and more held layers by 0.04 eV (2.9%), where the percentages are of those energies' mean size.", "method": "Plane-wave PAW DFT in our DFT code. rev-vdW-DF2 made the structures and vibrations, from starts that learned potentials proposed, and r²SCAN+rVV10, optB88-vdW and RPBE are single points on those structures. optB88-vdW is close kin to rev-vdW-DF2, so their agreement shows little, and RPBE has no dispersion, so it binds large fragments too weakly. A star marks what is adsorbed. Each fragment is alone in its cell on a clean face, where a film that grows is crowded and rough. Energies are electronic, with no zero-point energy unless they say so. The slab is Al56Ni56, with its lowest 56 atoms held, in a cell of 1.64 nm² by 25 Å, with a dipole correction. Its k-mesh is 2×2 shifted for structures and 3×3 for energies, which are extrapolated from a Gaussian smearing of 0.2 eV. Each energy had a search for lower electronic states. rev-vdW-DF2's also tested for a magnet, and the other methods have spin only where it found one. Wavenumbers are with the slab held still, so by the reduced mass the stretch of a bond to one of its atoms is too low, by up to about half where that atom is much the lighter. Reactants and products are each at their lowest found, and apart, from runs that aren't among those timed here. Atoms count as bonded within 1.22 times the sum of their covalent radii plus 0.1 Å, and hollows of different stacking aren't told apart.", "search": "The learned potential PET-MAD began 36 scans and 80 guesses with the bonds half made, and refined the lowest. Another learned potential climbed from 32 copies of the lowest tops. DFT tried 1 of the lowest paths, and a lower one may exist. Moves between sites and conformers are taken to be faster than the step. One calculator jumped between all these structures, which is the likely cause of any warning on its trajectory's energy.", "known_errors": ["Against 15 barriers of small molecules on Ru, Rh, Ir and NiAl, derived from measurements (three are those of functionals that match molecular beams, one of them RPBE), the mean absolute error was 0.41 eV (46% of the mean size) in rev-vdW-DF2, 0.50 (55%) in r²SCAN+rVV10, 0.35 (39%) in optB88-vdW and 0.16 (18%) in RPBE. On average rev-vdW-DF2 put the 7 from the gas 0.56 eV (77%) too low, the 5 splittings on the surface 0.29 eV (31%) too low and the 3 recombinations 0.28 eV (22%) too high. In rev-vdW-DF2, 29 differences between them of over 0.2 eV (0.87 on average) were 58% off, and 86% had the right sign. So rev-vdW-DF2 missed our pass mark (0.2 eV and 25%, with differences under 50% off and 85% right in sign). RPBE met it. Trends between faces are barely tested. No measured case had a halogen, a precursor or a large ligand, or was on Mo or a silicide.", "In all 26 whole reactions that were checked against tabulated enthalpies (of metal halides, carbonyls and RuO₄), all four methods put the way from the gaseous precursor to the film too far uphill, by a mean 1.6 to 1.9 eV a molecule (47% to 57% of the mean size). Their spread doesn't show this error, and how it's shared among the steps is unknown.", "A random 162 steps were searched again on PET-MAD alone, about three times as hard and from another seed. In rev-vdW-DF2 its top was over 0.1 eV lower (about 14% of a typical barrier) in 24, and that much higher in 11. Only 10 of the lower ones were converged saddles that lead to the products, and those were at most 0.5 eV lower.", "As a test of the program alone, VASP made r²SCAN+rVV10 single points on the same structures for 1099 steps of smaller fragments without spin. Its barriers differed from our DFT code's by a mean 0.004 eV (0.6% of their mean size), and by at most 0.03."], "outcome": "On the lowest proposed path DFT couldn't converge this step's saddle, so the barrier is only an estimate, which may be too high or too low. The top is no stationary point: DFT relaxed it with its reacting coordinates held where PET-MAD's path was highest, and with springs on any other bond within the adsorbate that was about to part. ", "reaction_energy_eV": {"rev-vdW-DF2": 0.15, "r²SCAN+rVV10": -0.12, "optB88-vdW": 0.32, "RPBE": 0.12, "range": "0.44 eV, 248% of their mean size (0.44 eV without RPBE)", "signs": "differ"}, "in_rev-vdW-DF2": {"apart": {"Ni(tmeda)Cl*": "Ni to 2 Al and 2 Ni; N to 1 Al; Cl to 1 Ni", "AlH(CH3)2Cl*": "Cl to 1 Al; H to 1 Al", "AlH(CH3)Cl*": "Al to 2 Al and 2 Ni; Cl to 1 Al; H to 1 Ni", "Ni(tmeda)(CH3)Cl*": "Ni to 1 Al and 2 Ni; C to 1 Al; Cl to 1 Al"}, "at_the_top": {"bonds_to_the_slab_Å": {"Ni1–Al(s)": [2.42, 2.44], "Ni1–Ni(s)": [2.6], "Cl26–Ni(s)": [2.38, 2.62], "Cl26–Al(s)": [2.41], "Al27–Ni(s)": [2.44], "Al27–Al(s)": [3.09, 3.11], "Cl36–Al(s)": [2.54], "H37–Ni(s)": [1.54]}, "own_bonds_Å": {"C2–N6": 1.46, "N6–C7": 1.46, "N6–C11": 1.45, "C11–C14": 1.52, "Ni1–N17": 2.17, "C14–N17": 1.5, "N17–C18": 1.49, "N17–C22": 1.48, "Ni1–Cl26": 2.53, "Ni1–C28": 2.17, "Al27–C28": 2.46, "Al27–C32": 1.97, "Al27–Cl36": 2.29, "Al27–H37": 1.9}, "bader_charge_e": -1.35, "bader_charges_e": {"Ni1": -0.21, "C2": 0.32, "N6": -0.96, "C7": 0.33, "C11": 0.35, "C14": 0.29, "N17": -0.91, "C18": 0.29, "C22": 0.29, "Cl26": -0.69, "Al27": 2.1, "C28": -0.56, "C32": -0.7, "Cl36": -0.85}, "work_function_eV": {"clean": 4.87, "with_it": 4.1}, "d_band_centre_of_the_bonded_atoms_when_clean_eV": -1.54, "largest_move_of_a_slab_atom_Å": 0.2}}, "notes": ["Whatever has over nine atoms other than H is in a wider cell than the rest. Each energy is taken against its own cell's clean slab.", "Past the top further bonds part, to give Ni(tmeda)(CH3)* + AlH(CH3)Cl* + Cl*, so the path doesn't end at the equation's products, and any backward rate follows only from detailed balance."], "doubts": ["Some of these results are doubtful; see the notes after them."], "notes_on_the_results": {"doubts": ["Ni(tmeda)(CH3)Cl* is 0.14 eV higher in rev-vdW-DF2 in the lowest pose found with no bond past the usual limit."]}, "run_times": ["a search for a fragment's poses with the learned potential PET-MAD (138 atoms): 1,000 s on 16 vCPUs (AMD EPYC).", "a search for a step's saddles with the learned potential PET-MAD (149 atoms): 11,007 s on 16 vCPUs (Intel Xeon).", "rev-vdW-DF2 search for a saddle and its ends in our DFT code, with the learned potential PET-MAD choosing the steps (149 atoms): 3,174 s on 16 vCPUs (AMD EPYC).", "rev-vdW-DF2 relaxation of a slab in our DFT code (112 atoms): 39 s on 16 vCPUs (AMD EPYC).", "rev-vdW-DF2 single point on a slab in our DFT code, with a search for lower electronic states, 3 runs (112 to 149 atoms): 30 to 588 s each on 16 vCPUs (AMD EPYC).", "r²SCAN+rVV10 single point on a slab in our DFT code, with a search for lower electronic states, 2 runs (112 to 149 atoms): 181 to 367 s each on 16 vCPUs (AMD EPYC).", "optB88-vdW single point on a slab in our DFT code, with a search for lower electronic states, 2 runs (112 to 149 atoms): 49 to 233 s each on 16 vCPUs (AMD EPYC, Intel Xeon).", "RPBE single point on a slab in our DFT code, with a search for lower electronic states, 2 runs (112 to 149 atoms): 39 to 68 s each on 16 vCPUs (AMD EPYC).", "searches for saddles and their ends with a learned potential, and not DFT (149 atoms): 83 s on one shared H100.", "rev-vdW-DF2 force constants of an adsorbate by finite differences in our DFT code, 7 runs (149 atoms): 897 to 2,761 s each on 16 vCPUs (AMD EPYC, Intel Xeon)."]}